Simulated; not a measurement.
{"formula": "C16H12BrNO2", "space_group": "P-1", "property": "electric field gradients and quadrupole couplings", "method": {"name": "r²SCAN+rVV10", "program": "dft", "known_error": "In our tests on 74 crystals, 83 quadrupole couplings of various elements lay typically 10% from the measured ones, and within 25% four times in five, though small ones can be far off."}, "notes": ["The gradients are for atoms at rest. Vzz is the tensor's principal value of largest size. A coupling is the size of eQVzz/h, for the isotope's tabulated quadrupole moment Q (Stone, IAEA, INDC(NDS)-0833, 2021). A site's number counts its element's sites in the structure's order.", "Our tests had no ²H, and no ¹⁴N in a molecule. Where water or a CH₃, NH₃ or NH₄ group turns, a measured coupling is an average, and can be far smaller.", "The remaining notes are on the crystal's structure and ground state.", "In a crystal of molecules, the gap in r²SCAN+rVV10 was typically 35 to 45% narrower than by G₀W₀ in our tests."], "caution": "Some of these results are doubtful; see the notes after them.", "structure": {"cell": {"a": 5.413, "b": 10.036, "c": 12.123, "alpha": 88.14, "beta": 82.52, "gamma": 76.53}, "sites": [["C", "2i", 0.0183, 0.5024, 0.3168], ["C", "2i", 0.0758, 0.2257, 0.0988], ["C", "2i", 0.0504, 0.3818, 0.3866], ["C", "2i", 0.047, 0.7336, 0.0847], ["C", "2i", 0.103, 0.2869, 0.9953], ["C", "2i", 0.0966, 0.1472, 0.521], ["C", "2i", 0.1002, 0.8563, 0.8757], ["C", "2i", 0.1346, 0.7556, 0.472], ["C", "2i", 0.1545, 0.5467, 0.2273], ["C", "2i", 0.1578, 0.6394, 0.5387], ["C", "2i", 0.12, 0.9246, 0.7642], ["C", "2i", 0.2197, 0.2984, 0.74], ["C", "2i", 0.226, 0.8129, 0.0611], ["C", "2i", 0.2508, 0.8736, 0.9566], ["C", "2i", 0.2827, 0.2831, 0.3807], ["C", "2i", 0.3039, 0.167, 0.447], ["H", "2i", -0.0583, -0.0002, 0.7546], ["H", "2i", 0.1142, 0.0565, 0.5729], ["H", "2i", 0.1942, 0.2406, 0.1609], ["H", "2i", 0.1475, 0.8502, 0.6971], ["H", "2i", 0.2418, 0.3493, 0.9758], ["H", "2i", 0.2972, 0.7699, 0.4142], ["H", "2i", 0.3434, 0.827, 0.1238], ["H", "2i", 0.3382, 0.5645, 0.5337], ["H", "2i", 0.2753, 0.978, 0.7535], ["H", "2i", 0.3877, 0.9374, 0.9381], ["H", "2i", 0.4473, 0.2974, 0.3249], ["H", "2i", 0.485, 0.0921, 0.441], ["O", "2i", 0.2118, 0.4003, 0.6623], ["O", "2i", 0.4012, 0.2025, 0.7437], ["N", "2i", 0.0101, 0.6712, 0.1916], ["Br", "2i", 0.4767, 0.4692, 0.1547]], "relaxed_in": "r²SCAN+rVV10", "starting_structure": "a measured one from the Crystallography Open Database"}, "values": {"sites": {"C1": {"Vzz_1e21_V_per_m2": 3.62, "asymmetry": 0.46}, "C2": {"Vzz_1e21_V_per_m2": 2.74, "asymmetry": 0.12}, "C3": {"Vzz_1e21_V_per_m2": 2.1, "asymmetry": 0.9}, "C4": {"Vzz_1e21_V_per_m2": -2.96, "asymmetry": 0.79}, "C5": {"Vzz_1e21_V_per_m2": 2.91, "asymmetry": 0.21}, "C6": {"Vzz_1e21_V_per_m2": 3.01, "asymmetry": 0.11}, "C7": {"Vzz_1e21_V_per_m2": 3.23, "asymmetry": 0.22}, "C8": {"Vzz_1e21_V_per_m2": 3.29, "asymmetry": 0.06}, "C9": {"Vzz_1e21_V_per_m2": 3.01, "asymmetry": 0.26}, "C10": {"Vzz_1e21_V_per_m2": 2.71, "asymmetry": 0.24}, "C11": {"Vzz_1e21_V_per_m2": 0.77, "asymmetry": 0.64}, "C12": {"Vzz_1e21_V_per_m2": -2.15, "asymmetry": 0.13}, "C13": {"Vzz_1e21_V_per_m2": 3.11, "asymmetry": 0.18}, "C14": {"Vzz_1e21_V_per_m2": 2.68, "asymmetry": 0.13}, "C15": {"Vzz_1e21_V_per_m2": 2.68, "asymmetry": 0.24}, "C16": {"Vzz_1e21_V_per_m2": 3.03, "asymmetry": 0.14}, "H1": {"Vzz_1e21_V_per_m2": 2.75, "asymmetry": 0.04, "isotope": "2H", "quadrupole_coupling_size_MHz": 0.19, "highest_NQR_line_MHz": 0.145}, "H2": {"Vzz_1e21_V_per_m2": 2.92, "asymmetry": 0.07, "isotope": "2H", "quadrupole_coupling_size_MHz": 0.202, "highest_NQR_line_MHz": 0.155}, "H3": {"Vzz_1e21_V_per_m2": 2.85, "asymmetry": 0.06, "isotope": "2H", "quadrupole_coupling_size_MHz": 0.197, "highest_NQR_line_MHz": 0.151}, "H4": {"Vzz_1e21_V_per_m2": 2.75, "asymmetry": 0.03, "isotope": "2H", "quadrupole_coupling_size_MHz": 0.19, "highest_NQR_line_MHz": 0.144}, "H5": {"Vzz_1e21_V_per_m2": 2.86, "asymmetry": 0.07, "isotope": "2H", "quadrupole_coupling_size_MHz": 0.197, "highest_NQR_line_MHz": 0.151}, "H6": {"Vzz_1e21_V_per_m2": 2.75, "asymmetry": 0.06, "isotope": "2H", "quadrupole_coupling_size_MHz": 0.19, "highest_NQR_line_MHz": 0.145}, "H7": {"Vzz_1e21_V_per_m2": 2.72, "asymmetry": 0.05, "isotope": "2H", "quadrupole_coupling_size_MHz": 0.188, "highest_NQR_line_MHz": 0.144}, "H8": {"Vzz_1e21_V_per_m2": 2.95, "asymmetry": 0.06, "isotope": "2H", "quadrupole_coupling_size_MHz": 0.204, "highest_NQR_line_MHz": 0.156}, "H9": {"Vzz_1e21_V_per_m2": 2.74, "asymmetry": 0.05, "isotope": "2H", "quadrupole_coupling_size_MHz": 0.189, "highest_NQR_line_MHz": 0.144}, "H10": {"Vzz_1e21_V_per_m2": 2.87, "asymmetry": 0.07, "isotope": "2H", "quadrupole_coupling_size_MHz": 0.198, "highest_NQR_line_MHz": 0.152}, "H11": {"Vzz_1e21_V_per_m2": 2.9, "asymmetry": 0.08, "isotope": "2H", "quadrupole_coupling_size_MHz": 0.2, "highest_NQR_line_MHz": 0.154}, "H12": {"Vzz_1e21_V_per_m2": 2.92, "asymmetry": 0.07, "isotope": "2H", "quadrupole_coupling_size_MHz": 0.202, "highest_NQR_line_MHz": 0.155}, "O1": {"Vzz_1e21_V_per_m2": 14.8, "asymmetry": 0.44, "isotope": "17O", "quadrupole_coupling_size_MHz": 9.19, "highest_NQR_line_MHz": 2.66}, "O2": {"Vzz_1e21_V_per_m2": -12.0, "asymmetry": 0.61, "isotope": "17O", "quadrupole_coupling_size_MHz": 7.43, "highest_NQR_line_MHz": 2.1}, "N": {"Vzz_1e21_V_per_m2": -8.64, "asymmetry": 0.09, "isotope": "14N", "quadrupole_coupling_size_MHz": 4.27, "highest_NQR_line_MHz": 3.3}, "Br": {"Vzz_1e21_V_per_m2": 82.5, "asymmetry": 0.08, "Vzz_axis": "towards a neighbouring C", "isotope": "79Br", "quadrupole_coupling_size_MHz": 616, "highest_NQR_line_MHz": 308}}}, "ground_state": {"method": "r²SCAN+rVV10", "program": "dft", "energy_above_hull_meV_per_atom": 256, "magnetic_order": "none"}, "notes_on_the_results": {"notes": ["By Löwdin's projections, Br's p orbital along the axis of Vzz holds 1.14 electrons, and the two across it 1.92 each on average. These counts move charge from anions to cations, so they compare only between sites with like neighbours, and to about 0.03 electron. In our tests such counts followed large changes of a gradient, but not always those of about 10%.", "Where the asymmetry is near 1, Vzz's sign and axis say little.", "The remaining notes are on the crystal's structure and ground state.", "Its volume ends 9% smaller than in the measured structure from which it began. The calculation leaves out thermal and zero-point expansion."]}, "run_times": {"this_property": ["r²SCAN+rVV10 single point with electric field gradients (64 atoms, 72 k-points): 18 s on 16 vCPUs (AMD EPYC).", "r²SCAN+rVV10 single point (64 atoms, 72 k-points): 69 s on 16 vCPUs (Intel Xeon).", "Together these used 23 vCPU-minutes."]}}